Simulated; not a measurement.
{"formula": "W2CoB2", "space_group": "Immm", "property": "electric field gradients and quadrupole couplings", "method": {"name": "r²SCAN", "program": "dft", "known_error": "In our tests on 74 crystals, 83 quadrupole couplings of various elements lay typically 10% from the measured ones, and within 25% four times in five, though small ones can be far off."}, "notes": ["The gradients are for atoms at rest. Vzz is the tensor's principal value of largest size. A coupling is the size of eQVzz/h, for the isotope's tabulated quadrupole moment Q (Stone, IAEA, INDC(NDS)-0833, 2021).", "Spin–orbit coupling is left out, which can move the gradients at and beside W. In our tests it moved some heavy elements' by next to nothing, and Bi's in Bi₂Se₃ by over half.", "We haven't compared a gradient at W with measurement, so the known error doesn't cover it."], "caution": "Some of these results are doubtful; see the notes after them.", "values": {"sites": {"W": {"Vzz_1e21_V_per_m2": 4.01, "asymmetry": 0.66}, "Co": {"Vzz_1e21_V_per_m2": 4.12, "asymmetry": 0.48, "isotope": "59Co", "quadrupole_coupling_size_MHz": 41.8, "highest_NQR_line_MHz": 8.75}, "B": {"Vzz_1e21_V_per_m2": -0.49, "asymmetry": 0.94, "Vzz_axis": "along a", "isotope": "11B", "quadrupole_coupling_size_MHz": 0.48, "highest_NQR_line_MHz": 0.273}}}, "structure": {"cell": {"a": 3.168, "b": 4.54, "c": 7.063}, "sites": [["W", "4i", 0, 0, 0.2989], ["Co", "2b", 0, 0.5, 0.5], ["B", "4g", 0, 0.2927, 0]], "relaxed_in": "r²SCAN", "starting_structure": "a measured one from the Crystallography Open Database"}, "ground_state": {"method": "r²SCAN", "program": "dft", "energy_above_hull_meV_per_atom": 0, "magnetic_order": "none"}, "notes_on_the_results": {"notes": ["By Löwdin's projections, B's p orbital along the axis of Vzz holds 0.96 electrons, and the two across it 0.90 each on average. These counts move charge from anions to cations, so they compare only between sites with like neighbours, and to about 0.03 electron. So small an imbalance says little about the gradient.", "At W and Co, a coarser mesh of k-points may change the gradient by up to a quarter, or by 0.04 × 10²¹ V/m² where it is small.", "Where the asymmetry is near 1, Vzz's sign and axis say little."]}, "run_times": {"this_property": ["r²SCAN single point with electric field gradients (5 atoms, 8,232 k-points): 14 s on 16 vCPUs (AMD EPYC).", "r²SCAN single point with electric field gradients (5 atoms, 3,600 k-points): 16 s on 4 vCPUs (AMD EPYC).", "r²SCAN single point (5 atoms, 1,728 k-points): 18 s on 4 vCPUs (Intel Xeon).", "Together these used 6.0 vCPU-minutes."]}}